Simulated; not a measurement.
{"formula": "Pt5AlP", "space_group": "P4/mmm", "property": "surface energy and work function", "of": {"face": "(1 0 1)", "terminations": ["Pt, with Pt at 0.25 Å and AlP at 0.98 Å beneath it as cut", "Pt, with Pt at 0.72 Å and Pt at 0.98 Å beneath it as cut"]}, "method": {"name": "r²SCAN on a slab", "program": "dft", "known_error": "In our r²SCAN tests, work functions were 0.2 eV too low on average and up to 0.7 (37 faces of 16 crystals), and five elements' mean surface energies within 21% of measurement; compounds' are untested."}, "notes": ["The surface stress is rough: in our test on one face of a metal, it went from 0.8 to 1.9 N/m with the mesh and the thickness.", "The cut breaks 29.2 Pt–Pt (2.77 to 2.90 Å), 13.0 Pt–Al (2.77 Å) and 6.5 Pt–P (2.44 Å) bonds per nm², for the two new faces together.", "The slab's two sides differ, so its energy and stress are their means, and any pair of numbers is in the order of the terminations.", "The slab is bare and stoichiometric. A learned potential (PET-OMat) chose its cut and starting positions, from which r²SCAN relaxed it, with its middle held. A reconstruction may have been missed, and no other thickness was tried.", "The values leave out spin–orbit coupling."], "structure": {"cell": {"a": 3.915, "c": 6.829}, "sites": [["Pt", "1a", 0, 0, 0], ["Pt", "4i", 0, 0.5, 0.2874], ["Al", "1c", 0.5, 0.5, 0], ["P", "1b", 0, 0, 0.5]], "relaxed_in": "r²SCAN", "starting_structure": "a calculated one from the Materials Project", "slab": {"atoms": 28, "thickness_A": 13.6, "surface_cell": {"a": 3.91, "b": 7.87, "gamma": 90.0}}}, "values": {"mean_surface_energy_J_per_m2": 1.88, "work_function_eV": [4.96, 4.91], "mean_tensile_surface_stress_averaged_over_directions_N_per_m": 1.6, "outer_atoms_move_out_from_slab_middle_A": [{"Pt": -0.22}, {"Pt": -0.25}]}, "ground_state": {"method": "r²SCAN", "program": "dft", "energy_above_hull_meV_per_atom": 0, "magnetic_order": "none"}, "notes_on_the_results": {"notes": ["Another cut of this face gives 1.82 J/m²."]}, "run_times": {"this_property": ["The learned potential PET-OMat, first guess at the structure, which DFT may not use (7 atoms): 9 s on 4 vCPUs (AMD EPYC).", "The learned potential PET-OMat, screening and relaxations of candidate slabs, 3 runs (at most 112 atoms): from 55 s (1 face) to 4.3 min (13 faces) on 16 vCPUs (AMD EPYC), summing to 6.2 min.", "r²SCAN relaxation in a fixed cell, 5 runs (cell with vacuum): from 21 s (28 atoms, 49 k-points, 5 steps) to 86 s (56 atoms, 30 k-points, 5 steps) on 16 vCPUs (AMD EPYC), summing to 5.0 min.", "r²SCAN single point, 8 runs: from 14 s (14 atoms, 10×10×10 k-mesh) to 1.7 min (56 atoms, 56 k-points, cell with vacuum) on 16 vCPUs (AMD EPYC), summing to 5.9 min.", "r²SCAN single point, 2 runs (7 atoms): 33 s (1,904 k-points) and 51 s (1,960 k-points) on 4 vCPUs (AMD EPYC).", "Together these used 4.7 vCPU-hours.", "These runs were for 5 cuts of its faces together."]}}